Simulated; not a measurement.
{"material": "Ba₀.₅Sr₀.₅Zr₀.₇₅Ti₀.₂₅O₃/KNb₀.₇₅Sb₀.₂₅O₃ on KTaO₃(001)", "family": "junctions of perovskite oxides", "design": {"substrate": "KTaO3", "face": "001", "first": "Ba0.5Sr0.5Zr0.75Ti0.25O3", "second": "KNb0.75Sb0.25O3"}, "junction": "Ba₀.₅Sr₀.₅Zr₀.₇₅Ti₀.₂₅O₃/KNb₀.₇₅Sb₀.₂₅O₃ on KTaO₃(001)", "structure": "perovskite", "substrate": "KTaO₃", "face": "(001)", "method": {"program": "dft", "version": "0.2.0 for most permittivities and relaxations of superlattices", "settings": "PAW at 520 eV. Each layer is relaxed in r²SCAN as a strained bulk crystal. Its band edges are those of a dielectric-dependent hybrid, which is PBE0 with its share of exact exchange set once to the inverse of the layer's electronic permittivity in r²SCAN. r²SCAN adds the shifts from a finer k-mesh and from spin–orbit coupling. The potentials at the atoms of an r²SCAN superlattice line up the two layers, whose middles are held while the interfaces relax, and the barriers are the mean of its two interfaces'."}, "check_against_measurements": {"summary": "The barrier for holes was compared with five measured junctions (Schafranek et al., 2011; Treske et al., 2015; Baniecki et al., 2017; Kim et al., 2019; Hoffmann et al., 2026), which are too few for a verdict. Two of the five are photoemission values that their authors think 0.3 and 0.4 eV too small, and two more junctions were left out since laboratories disagree. Its mean error was 0.58 eV in a value, more than the measured values' mean size of 0.34 eV, and 0.43 eV in a change between two junctions, which beats predicting no change (0.73 eV) only through one of the five. Two barriers calculated as 1.1 eV were measured as 0.16 and 0.30 eV, and one calculated as −0.54 eV as 0.15 eV. HSE06, which hadn't been chosen beforehand, did better on the same five, with 0.37 eV in a value and 0.16 eV in a change. The barrier for electrons did worse than predicting no change, with a mean error of 1.2 eV on six junctions, whose values were derived from valence offsets and gaps, or from tunnelling fits that their authors call underestimates (Kim et al., 2017 and 2019; Cho et al., 2021). Alloys and the gaps are unchecked.", "properties": {"barrier for holes": {"bar": "missed, with too few cases, an error in a change of 0.43 eV, against a bar of 0.35 and 0.73 for predicting no change, and an error in a value of 0.58 eV, against a bar of 0.17", "least_change_taken_as_resolved": "0.75 eV"}}, "failed": {"barrier for electrons": "an error in a change of 0.83 eV, against a bar of 0.13 and 0.27 for predicting no change"}}, "warnings": "An alloy is one small ordered cell, the interfaces are undoped, and the atoms don't vibrate. Whether a layer could be grown, or would relax its strain, separate or take another structure, is untested. Each bulk layer keeps a centre of inversion, so a ferroelectric is calculated unpolarised. The superlattice's free planes can polarise. In five junctions with a titanate, barring their moves in the plane changed the r²SCAN line-up by up to 0.05 eV. Relaxed in the DFT code's r²SCAN, eleven alloys' lattice constants lay from 0.1% below to 0.8% above the interpolated ones, so an alloy's strains can be out by that much. Two B cations in equal amounts are in rock-salt order, whose gap may be far from a random alloy's. The layers share an AO plane at one interface and a BO₂ plane at the other, and the barriers are the mean of the two. Those planes leave no charge even where the cations' valences differ, so any electron gas is left out.", "definitions": "The barrier for electrons is the second layer's conduction edge less the first's, and that for holes is the first's valence edge less the second's. Of the four methods, the last is the result, and the only one that the check against measurements speaks of. The substrate only sets the lattice in the plane. Strain is positive under tension, against a lattice that in an alloy is interpolated linearly between calculated ones.", "barriers_from_the_first_layer_into_the_second_eV": {"r²SCAN": {"electrons": -0.936, "holes": -0.158}, "HSE06": {"electrons": -1.131, "holes": -0.174}, "dielectric-dependent hybrid": {"electrons": -1.141, "holes": -0.273}, "that hybrid with spin–orbit coupling": {"electrons": -1.143, "holes": -0.273}}, "calculated_alignment": "straddling (type I)", "layers": [{"material": "Ba₀.₅Sr₀.₅Zr₀.₇₅Ti₀.₂₅O₃", "is_an_ordered_model_of_an_alloy": true, "strains_along_the_cell_vectors_in_the_plane_percent": [-2.81, -2.81], "principal_strains_in_the_plane_percent": [-2.81, -2.81], "strain_along_the_growth_percent": 2.52, "mean_bonds_A": {"Zr–O": 2.079, "Ti–O": 1.971}, "mean_B_O_B_angles_degrees": {"in the plane": 161.9, "across the plane": 179.8}, "electronic_permittivity_r2scan": 4.69, "share_of_exact_exchange": 0.213, "orbitals_of_the_edges_r2scan": {"valence": {"O 2p": 0.991}, "conduction": {"O 2p": 0.01, "Zr 4d": 0.294, "Ti 3d": 0.692}}, "gap_eV": {"r²SCAN": 3.102, "HSE06": 4.201, "dielectric-dependent hybrid": 4.605, "that hybrid with spin–orbit coupling": 4.603}, "structure_before_relaxing_A": {"symbols": ["O", "O", "O", "O", "O", "O", "O", "O", "O", "O", "O", "O", "Zr", "Zr", "Zr", "Ti", "Ba", "Sr", "Ba", "Sr"], "cell": [[5.643, 0.0, 0.0], [0.0, 5.643, 0.0], [0.0, 0.0, 8.352495]], "positions": [[1.269675, 1.551825, -0.20881], [4.091175, 1.269675, 0.20881], [1.551825, 4.373325, -0.20881], [4.373325, 4.091175, 0.20881], [0.282153, 0.0, 2.088124], [2.539347, 2.8215, 2.088124], [1.269675, 1.551825, 4.385058], [4.091175, 1.269675, 3.967437], [1.551825, 4.373325, 4.385058], [4.373325, 4.091175, 3.967437], [-0.282153, 0.0, 6.264371], [3.103653, 2.8215, 6.264371], [0.0, 0.0, 0.0], [2.8215, 2.8215, 0.0], [0.0, 0.0, 4.176248], [2.8215, 2.8215, 4.176248], [2.8215, 0.0, 2.088124], [0.0, 2.8215, 2.088124], [2.8215, 0.0, 6.264371], [0.0, 2.8215, 6.264371]]}, "structure_after_relaxing_A": {"symbols": ["O", "O", "O", "O", "O", "O", "O", "O", "O", "O", "O", "O", "Zr", "Zr", "Zr", "Ti", "Ba", "Sr", "Ba", "Sr"], "cell": [[5.643, 0.0, 0.0], [0.0, 5.643, 0.0], [0.000598, -0.000568, 8.417538]], "positions": [[1.060332, 1.763554, 8.41439], [3.911918, 1.092812, -0.000289], [1.731681, 4.54962, 8.417827], [4.583267, 3.878877, 0.003148], [0.00151, 0.002693, 2.115981], [2.819598, 2.819745, 2.170535], [1.551165, 1.362441, 4.211224], [4.324844, 1.592505, 4.208991], [1.318755, 4.049927, 4.208547], [4.092433, 4.27999, 4.206314], [5.642089, -0.003261, 6.301557], [2.824001, 2.822686, 6.247003], [0.0, -0.0, -0.0], [2.8215, 2.8215, -0.0], [0.000299, -0.000284, 4.208769], [2.821799, 2.821216, 4.208769], [2.821952, -0.000441, 2.17583], [0.000777, 2.820616, 2.173737], [2.821646, -0.000127, 6.241708], [-0.000178, 2.821816, 6.243801]]}}, {"material": "KNb₀.₇₅Sb₀.₂₅O₃", "is_an_ordered_model_of_an_alloy": true, "strains_along_the_cell_vectors_in_the_plane_percent": [0.05, 0.05], "principal_strains_in_the_plane_percent": [0.05, 0.05], "strain_along_the_growth_percent": -0.05, "mean_bonds_A": {"Nb–O": 1.994, "Sb–O": 1.995}, "mean_B_O_B_angles_degrees": {"in the plane": 180.0, "across the plane": 180.0}, "electronic_permittivity_r2scan": 5.07, "share_of_exact_exchange": 0.197, "orbitals_of_the_edges_r2scan": {"valence": {"O 2p": 1.0}, "conduction": {"Nb 4d": 1.0}}, "gap_eV": {"r²SCAN": 2.009, "HSE06": 2.896, "dielectric-dependent hybrid": 3.191, "that hybrid with spin–orbit coupling": 3.187}, "structure_before_relaxing_A": {"symbols": ["O", "O", "O", "O", "O", "O", "O", "O", "O", "O", "O", "O", "Nb", "Nb", "Nb", "Sb", "K", "K", "K", "K"], "cell": [[5.643, 0.0, 0.0], [0.0, 5.643, 0.0], [0.0, 0.0, 7.973456]], "positions": [[1.269675, 1.551825, -0.19934], [4.091175, 1.269675, 0.19934], [1.551825, 4.373325, -0.19934], [4.373325, 4.091175, 0.19934], [0.282144, 0.0, 1.993364], [2.539356, 2.8215, 1.993364], [1.269675, 1.551825, 4.186068], [4.091175, 1.269675, 3.787387], [1.551825, 4.373325, 4.186068], [4.373325, 4.091175, 3.787387], [-0.282144, 0.0, 5.980092], [3.103644, 2.8215, 5.980092], [0.0, 0.0, 0.0], [2.8215, 2.8215, 0.0], [0.0, 0.0, 3.986728], [2.8215, 2.8215, 3.986728], [2.8215, 0.0, 1.993364], [0.0, 2.8215, 1.993364], [2.8215, 0.0, 5.980092], [0.0, 2.8215, 5.980092]]}, "structure_after_relaxing_A": {"symbols": ["O", "O", "O", "O", "O", "O", "O", "O", "O", "O", "O", "O", "Nb", "Nb", "Nb", "Sb", "K", "K", "K", "K"], "cell": [[5.643, 0.0, 0.0], [0.0, 5.643, 0.0], [-0.000101, -0.000252, 7.971645]], "positions": [[1.410879, 1.410776, 7.971603], [4.232003, 1.410944, 5.5e-05], [1.410896, 4.231804, 7.971589], [4.232021, 4.231972, 4.2e-05], [4.4e-05, -4.4e-05, 1.992976], [2.82143, 2.821417, 1.992535], [1.410529, 1.410408, 3.985853], [4.232418, 1.410455, 3.985786], [1.410481, 4.232293, 3.985858], [4.23237, 4.23234, 3.985792], [5.642855, -0.000208, 5.978669], [2.821469, 2.821331, 5.979109], [0.0, -0.0, 0.0], [2.8215, 2.8215, 0.0], [-5e-05, -0.000126, 3.985822], [2.82145, 2.821374, 3.985822], [2.821488, -8.6e-05, 1.988138], [-2.3e-05, 2.821433, 1.988142], [2.821412, -0.000166, 5.983507], [-7.8e-05, 2.821315, 5.983502]]}}], "superlattice": {"thicknesses_A": {"Ba₀.₅Sr₀.₅Zr₀.₇₅Ti₀.₂₅O₃": 23.1, "KNb₀.₇₅Sb₀.₂₅O₃": 25.9}, "atoms_held": [1, 3, 6, 8, 11, 14, 17, 20, 23, 26, 29, 31, 34, 36, 39, 42, 45, 48, 51, 53, 56, 59, 63, 66, 70, 73, 76, 79, 82, 85, 89, 92, 95, 98, 102, 105, 108, 111, 115, 118], "structure_before_relaxing_A": {"symbols": ["O", "O", "O", "O", "O", "O", "O", "O", "O", "O", "O", "O", "O", "O", "O", "O", "O", "O", "O", "O", "O", "O", "O", "O", "O", "O", "O", "O", "O", "O", "O", "O", "O", "Zr", "Zr", "Zr", "Zr", "Zr", "Zr", "Zr", "Zr", "Ti", "Ti", "Ti", "Ba", "Ba", "Ba", "Sr", "Sr", "Sr", "Ba", "Ba", "Sr", "Sr", "Sr", "O", "O", "O", "O", "O", "O", "O", "O", "O", "O", "O", "O", "O", "O", "O", "O", "O", "O", "O", "O", "O", "O", "O", "O", "O", "O", "O", "O", "O", "O", "O", "O", "O", "O", "O", "O", "O", "O", "O", "Nb", "Nb", "Nb", "Nb", "Nb", "Nb", "Nb", "Nb", "Nb", "Nb", "Sb", "Sb", "Sb", "K", "K", "K", "K", "K", "K", "K", "K", "K", "K", "K", "K", "K"], "cell": [[5.643, 0.0, 0.0], [0.0, 5.643, 0.0], [0.001316, -0.002381, 49.056076]], "positions": [[1.06105, 1.761741, 49.052928], [1.060332, 1.763554, 8.41439], [1.06093, 1.762986, 16.831928], [3.912516, 1.092244, 8.417249], [3.913114, 1.091676, 16.834787], [1.731083, 4.550188, 0.000289], [1.731681, 4.54962, 8.417827], [1.732279, 4.549052, 16.835365], [4.583865, 3.878309, 8.420686], [4.584463, 3.877741, 16.838224], [0.00151, 0.002693, 2.115981], [0.002108, 0.002125, 10.533519], [0.002706, 0.001557, 18.951057], [2.819598, 2.819745, 2.170535], [2.820196, 2.819177, 10.588073], [2.820794, 2.818609, 19.005611], [1.551165, 1.362441, 4.211224], [1.551763, 1.361873, 12.628762], [1.552361, 1.361305, 21.0463], [4.324844, 1.592505, 4.208991], [4.325442, 1.591937, 12.626529], [4.32604, 1.591369, 21.044067], [1.318755, 4.049927, 4.208547], [1.319353, 4.049359, 12.626085], [1.319951, 4.048791, 21.043623], [4.092433, 4.27999, 4.206314], [4.093031, 4.279422, 12.623852], [4.093629, 4.278854, 21.04139], [5.642089, 5.639739, 6.301557], [5.642687, 5.639171, 14.719095], [2.824001, 2.822686, 6.247003], [2.824599, 2.822118, 14.664541], [2.825197, 2.82155, 23.082079], [-0.0, 0.0, 0.0], [0.000598, 5.642432, 8.417538], [0.001196, 5.641864, 16.835076], [2.822098, 2.820932, 8.417538], [2.822696, 2.820364, 16.835076], [0.000299, 5.642716, 4.208769], [0.000897, 5.642148, 12.626307], [0.001495, 5.64158, 21.043845], [2.821799, 2.821216, 4.208769], [2.822397, 2.820648, 12.626307], [2.822995, 2.82008, 21.043845], [2.821952, 5.642559, 2.17583], [2.82255, 5.641991, 10.593368], [2.823148, 5.641423, 19.010906], [0.000777, 2.820616, 2.173737], [0.001375, 2.820048, 10.591275], [0.001973, 2.81948, 19.008813], [2.821646, -0.000127, 6.241708], [2.822244, -0.000695, 14.659246], [5.642822, 2.821816, 6.243801], [0.00042, 2.821248, 14.661339], [0.001018, 2.82068, 23.078877], [1.412599, 1.409403, 25.141099], [1.412498, 1.409151, 33.112744], [1.412397, 1.408899, 41.084389], [4.233622, 1.409319, 25.141196], [4.233521, 1.409067, 33.112841], [4.23342, 1.408815, 41.084486], [4.232003, 1.410944, 5.5e-05], [1.412616, 4.230431, 25.141085], [1.412515, 4.230179, 33.11273], [1.412414, 4.229927, 41.084375], [4.23364, 4.230347, 25.141183], [4.233539, 4.230095, 33.112828], [4.233438, 4.229843, 41.084473], [4.232021, 4.231972, 4.2e-05], [0.001663, 5.641331, 27.134117], [0.001562, 5.641079, 35.105762], [0.001461, 5.640827, 43.077407], [2.823049, 2.819792, 27.133676], [2.822948, 2.81954, 35.105321], [2.822847, 2.819288, 43.076966], [1.412148, 1.408783, 29.126994], [1.412047, 1.408531, 37.098639], [1.411946, 1.408279, 45.070284], [4.234037, 1.40883, 29.126927], [4.233936, 1.408578, 37.098572], [4.233835, 1.408326, 45.070217], [1.4121, 4.230668, 29.126999], [1.411999, 4.230416, 37.098644], [1.411898, 4.230164, 45.070289], [4.233989, 4.230715, 29.126933], [4.233888, 4.230463, 37.098578], [4.233787, 4.230211, 45.070223], [0.001575, 5.641419, 23.148165], [0.001474, 5.641167, 31.11981], [0.001373, 5.640915, 39.091455], [0.001272, 5.640663, 47.0631], [2.823088, 2.819706, 31.12025], [2.822987, 2.819454, 39.091895], [2.822886, 2.819202, 47.06354], [0.001619, 5.641375, 25.141141], [0.001518, 5.641123, 33.112786], [0.001417, 5.640871, 41.084431], [2.823119, 2.819875, 25.141141], [2.823018, 2.819623, 33.112786], [2.822917, 2.819371, 41.084431], [2.8215, 2.8215, 0.0], [0.001569, 5.641249, 29.126963], [0.001468, 5.640997, 37.098608], [0.001367, 5.640745, 45.070253], [2.823069, 2.819749, 29.126963], [2.822968, 2.819497, 37.098608], [2.822867, 2.819245, 45.070253], [2.823107, 5.641289, 27.129279], [2.823006, 5.641037, 35.100924], [2.822905, 5.640785, 43.072569], [0.001596, 2.819808, 27.129283], [0.001495, 2.819556, 35.100928], [0.001394, 2.819304, 43.072573], [2.823132, 5.641461, 23.153003], [2.823031, 5.641209, 31.124648], [2.82293, 5.640957, 39.096293], [2.822829, 5.640705, 47.067938], [0.001541, 2.81969, 31.124643], [0.00144, 2.819438, 39.096288], [0.001339, 2.819186, 47.067933]]}, "structure_after_relaxing_A": {"symbols": ["O", "O", "O", "O", "O", "O", "O", "O", "O", "O", "O", "O", "O", "O", "O", "O", "O", "O", "O", "O", "O", "O", "O", "O", "O", "O", "O", "O", "O", "O", "O", "O", "O", "Zr", "Zr", "Zr", "Zr", "Zr", "Zr", "Zr", "Zr", "Ti", "Ti", "Ti", "Ba", "Ba", "Ba", "Sr", "Sr", "Sr", "Ba", "Ba", "Sr", "Sr", "Sr", "O", "O", "O", "O", "O", "O", "O", "O", "O", "O", "O", "O", "O", "O", "O", "O", "O", "O", "O", "O", "O", "O", "O", "O", "O", "O", "O", "O", "O", "O", "O", "O", "O", "O", "O", "O", "O", "O", "O", "Nb", "Nb", "Nb", "Nb", "Nb", "Nb", "Nb", "Nb", "Nb", "Nb", "Sb", "Sb", "Sb", "K", "K", "K", "K", "K", "K", "K", "K", "K", "K", "K", "K", "K"], "cell": [[5.643, 0.0, 0.0], [0.0, 5.643, 0.0], [0.001316, -0.002381, 49.056076]], "positions": [[1.308284, 1.588744, 49.254803], [1.060332, 1.763554, 8.41439], [1.062225, 1.765543, 16.831345], [3.912516, 1.092244, 8.417249], [3.910182, 1.093308, 16.845599], [1.568614, 4.316963, 0.142663], [1.731681, 4.54962, 8.417827], [1.736519, 4.550818, 16.844818], [4.583865, 3.878309, 8.420686], [4.582275, 3.877117, 16.834076], [0.0008, 0.008402, 2.145423], [0.002108, 0.002125, 10.533519], [0.001445, -0.002654, 18.962583], [2.818129, 2.822124, 2.148578], [2.820196, 2.819177, 10.588073], [2.8214, 2.821453, 19.012988], [1.548539, 1.371513, 4.220568], [1.551763, 1.361873, 12.628762], [1.492388, 1.429448, 21.040028], [4.317433, 1.592883, 4.212471], [4.325442, 1.591937, 12.626529], [4.284647, 1.559151, 21.040859], [1.325645, 4.0543, 4.212587], [1.319353, 4.049359, 12.626085], [1.360273, 4.083578, 21.042311], [4.092719, 4.275991, 4.215375], [4.093031, 4.279422, 12.623852], [4.152323, 4.212311, 21.040513], [5.642199, 5.64244, 6.307458], [5.642687, 5.639171, 14.719095], [2.82319, 2.823351, 6.243802], [2.824599, 2.822118, 14.664541], [2.821909, 2.821303, 23.154477], [-0.002747, 0.000109, 0.01074], [0.000598, 5.642432, 8.417538], [0.000665, 5.641304, 16.856464], [2.822098, 2.820932, 8.417538], [2.821787, 2.820639, 16.810419], [-0.000467, 5.641713, 4.206505], [0.000897, 5.642148, 12.626307], [0.000943, 5.641554, 21.081351], [2.821155, 2.820483, 4.232719], [2.822397, 2.820648, 12.626307], [2.822388, 2.820456, 20.957634], [2.820236, 5.642123, 2.167444], [2.82255, 5.641991, 10.593368], [2.822668, 5.641831, 19.050588], [-0.001048, 2.817336, 2.175561], [0.001375, 2.820048, 10.591275], [0.000443, 2.821103, 19.038135], [2.821017, -0.000801, 6.241896], [2.822244, -0.000695, 14.659246], [5.643382, 2.819956, 6.242956], [0.00042, 2.821248, 14.661339], [0.001422, 2.819407, 23.018676], [1.381255, 1.433421, 25.079109], [1.412498, 1.409151, 33.112744], [1.412533, 1.409523, 41.083287], [4.250386, 1.421569, 25.08197], [4.233521, 1.409067, 33.112841], [4.233108, 1.409489, 41.083251], [4.072965, 1.32851, 0.142399], [1.393243, 4.2196, 25.082328], [1.412515, 4.230179, 33.11273], [1.412617, 4.230137, 41.083157], [4.262038, 4.208209, 25.079874], [4.233539, 4.230095, 33.112828], [4.233183, 4.23005, 41.083367], [4.333642, 4.054793, 0.205793], [0.0014, 5.642017, 27.113598], [0.001562, 5.641079, 35.105762], [0.001568, 5.641318, 43.06962], [2.822757, 2.820102, 27.123895], [2.822948, 2.81954, 35.105321], [2.822587, 2.819845, 43.07869], [1.4086, 1.40455, 29.121919], [1.412047, 1.408531, 37.098639], [1.41708, 1.410421, 45.074319], [4.237436, 1.404981, 29.122056], [4.233936, 1.408578, 37.098572], [4.231321, 1.413517, 45.071835], [1.408444, 4.235432, 29.121928], [1.411999, 4.230416, 37.098644], [1.413531, 4.225229, 45.0725], [4.237185, 4.23551, 29.121797], [4.233888, 4.230463, 37.098578], [4.228428, 4.228602, 45.073427], [7.2e-05, 5.643052, 23.159967], [0.001513, 5.641316, 31.118651], [0.001373, 5.640915, 39.091455], [-0.000705, 5.642443, 47.018565], [2.822965, 2.819897, 31.111773], [2.822987, 2.819454, 39.091895], [2.823091, 2.821499, 47.099856], [0.003388, 5.641833, 25.143665], [0.001518, 5.641123, 33.112786], [0.001085, 5.640561, 41.081131], [2.824986, 2.820369, 25.058789], [2.823018, 2.819623, 33.112786], [2.822555, 2.819061, 41.086077], [2.818885, 2.822651, 0.050882], [0.001532, 5.641558, 29.135664], [0.001468, 5.640997, 37.098608], [0.000776, 5.640513, 45.065155], [2.823044, 2.820037, 29.103758], [2.822968, 2.819497, 37.098608], [2.822501, 2.819346, 45.076045], [2.823169, 5.641786, 27.112131], [2.823006, 5.641037, 35.100924], [2.822315, 5.641083, 43.067724], [0.001524, 2.820293, 27.125708], [0.001495, 2.819556, 35.100928], [0.001063, 2.819575, 43.068493], [2.822586, 5.641688, 23.051828], [2.822981, 5.641377, 31.119365], [2.82293, 5.640957, 39.096293], [2.822326, 5.639067, 47.04923], [0.001511, 2.819826, 31.119651], [0.00144, 2.819438, 39.096288], [0.001208, 2.817055, 47.063251]]}}, "run_times": ["r²SCAN relaxation of a strained layer in the DFT code, 4 runs (20 atoms): 24 to 111 s each on 16 vCPUs (AMD EPYC, Intel Xeon).", "r²SCAN bands and permittivity of a strained layer in the DFT code (20 atoms): 254 s on 16 vCPUs (Intel Xeon).", "r²SCAN, HSE06, dielectric-dependent hybrid and spin–orbit levels of a strained layer in the DFT code, 2 runs (20 atoms): 336 to 378 s each on 16 vCPUs (Intel Xeon).", "r²SCAN bands and permittivity of a strained layer in the DFT code (20 atoms): 260 s on 16 vCPUs (AMD EPYC).", "r²SCAN relaxation of the superlattice (120 atoms): 540 s on 16 vCPUs (Intel Xeon)."]}